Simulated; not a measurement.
{"formula": "Ba4Te3Se", "space_group": "Cmmm", "property": "Seebeck coefficient against doping and temperature", "of": {"carriers": "electrons"}, "method": {"name": "Boltzmann equation at a constant relaxation time, on r²SCAN's bands with spin–orbit coupling and without rVV10", "program": "The DFT code and BoltzTraP2 26.3.1", "known_error": "In our only tests with gaps over 1 eV in r²SCAN, on three oxides and TiCoSb, whose gaps reach 2.2 eV, it fell short of all 14 measured coefficients, typically by a third."}, "notes": ["BoltzTraP2 interpolated the bands from 225 k-points that symmetry leaves distinct, and misses further points near the edges by about 1 meV.", "Each mass is that of one parabolic band with as many electrons and the same conductivity or Seebeck coefficient.", "The values without an axis are for grains of all orientations side by side.", "While one sign of carrier conducts, the coefficient depends on how the relaxation time changes with energy, and not on its length. The second set of values has scattering in proportion to the density of states, which in doped crystals missed measurements by more, nearly always falling short, and sometimes had the wrong sign.", "The highest power factor is sought among the dopings of 10¹⁷ to 10²¹ per cm³ that give the coefficient the carriers' own sign, and leave the Fermi level within 0.5 eV of the gap.", "Doping only moves the Fermi level in the static crystal's bands, which is crude at 10²¹ per cm³. Phonon drag and polarons are left out, and whether the crystal can be so doped or so heated isn't calculated.", "The remaining notes are on the crystal's structure and ground state.", "The gap in r²SCAN+rVV10 is typically 20 to 30% too narrow, by our tests.", "With spin–orbit coupling a gap in r²SCAN+rVV10 is usually too narrow, so it needn't be nearer the real one than the gap without."], "caution": "Some of these results are doubtful; see the notes after them.", "structure": {"cell": {"a": 9.788, "b": 13.833, "c": 4.888}, "sites": [["Ba", "4g", 0.2403, 0, 0], ["Ba", "4j", 0, 0.2448, 0.5], ["Te", "2c", 0.5, 0, 0.5], ["Te", "4e", 0.25, 0.25, 0], ["Se", "2d", 0, 0, 0.5]], "relaxed_in": "r²SCAN+rVV10", "starting_structure": "a calculated one from the Alexandria database"}, "values": {"net_doping_per_cm3": [1e+18, 1e+19, 1e+20, 1e+21], "seebeck_coefficient_microvolt_per_K": {"300 K": [-491, -296, -122, -32], "600 K": [-582, -385, -196, -62], "900 K": [-636, -438, -245, -89]}, "seebeck_coefficient_with_scattering_by_density_of_states_microvolt_per_K": {"300 K": [-430, -241, -87, -18], "600 K": [-530, -334, -152, -38], "900 K": [-584, -387, -198, -57]}, "seebeck_coefficient_by_axis_microvolt_per_K": {"a": {"300 K": [-488, -293, -121, -31], "600 K": [-581, -383, -195, -62], "900 K": [-635, -437, -245, -89]}, "b": {"300 K": [-498, -302, -124, -33], "600 K": [-585, -388, -198, -63], "900 K": [-638, -440, -247, -88]}, "c": {"300 K": [-488, -293, -121, -31], "600 K": [-580, -383, -195, -62], "900 K": [-635, -437, -244, -89]}}, "conductivity_over_relaxation_time_1e18_per_ohm_m_s": {"300 K": [0.07, 0.7, 6.9, 63], "600 K": [0.069, 0.68, 6.8, 63], "900 K": [0.067, 0.67, 6.6, 62]}, "conductivity_over_relaxation_time_by_axis_1e18_per_ohm_m_s": {"a": {"300 K": [0.072, 0.71, 6.9, 62], "600 K": [0.069, 0.69, 6.8, 62], "900 K": [0.067, 0.67, 6.6, 61]}, "b": {"300 K": [0.065, 0.65, 6.7, 63], "600 K": [0.066, 0.66, 6.6, 62], "900 K": [0.065, 0.65, 6.5, 62]}, "c": {"300 K": [0.074, 0.74, 7.2, 63], "600 K": [0.071, 0.71, 7.0, 63], "900 K": [0.069, 0.69, 6.8, 63]}}, "undoped_seebeck_coefficient_microvolt_per_K": {"900 K": -391}, "undoped_seebeck_coefficient_with_scattering_by_density_of_states_microvolt_per_K": {"900 K": -499}, "undoped_seebeck_coefficient_by_axis_microvolt_per_K": {"a": {"900 K": -409}, "b": {"900 K": -392}, "c": {"900 K": -373}}, "undoped_conductivity_over_relaxation_time_1e18_per_ohm_m_s": {"900 K": 0.00018}, "undoped_conductivity_over_relaxation_time_by_axis_1e18_per_ohm_m_s": {"a": {"900 K": 0.00018}, "b": {"900 K": 0.00017}, "c": {"900 K": 0.00019}}, "undoped_carriers_of_each_sign_per_cm3": {"900 K": 1800000000000000.0}, "fermi_level_above_the_conduction_band_bottom_eV": {"300 K": [-0.08, -0.01, 0.08, 0.35], "600 K": [-0.21, -0.09, 0.05, 0.34], "900 K": [-0.37, -0.19, 0.0, 0.33]}, "conductivity_mass_in_electron_masses": {"300 K": [0.4, 0.4, 0.41, 0.45], "600 K": [0.41, 0.41, 0.42, 0.45], "900 K": [0.42, 0.42, 0.43, 0.45]}, "seebeck_mass_in_electron_masses": {"300 K": [0.98, 0.98, 0.99, 1.1], "600 K": [0.99, 0.99, 1.0, 1.1], "900 K": [1.0, 1.0, 1.0, 1.0]}, "highest_power_factor_over_relaxation_time_1e10_W_per_m_K2_s": {"300 K": 10, "600 K": 29, "900 K": 52}, "doping_at_that_power_factor_per_cm3": {"300 K": 8e+19, "600 K": 2e+20, "900 K": 5e+20}, "seebeck_coefficient_at_that_power_factor_microvolt_per_K": {"300 K": -134, "600 K": -134, "900 K": -130}, "gap_of_these_bands_eV": 1.74}, "ground_state": {"method": "r²SCAN+rVV10", "program": "dft", "energy_above_hull_meV_per_atom": 15, "magnetic_order": "none"}, "notes_on_the_results": {"notes": ["The bands have a gap of 1.74 eV, against a gap of 1.97 eV without spin–orbit coupling.", "Within 0.3 eV of their bottom, the conduction bands have minima at Γ (one valley) and at the zone-boundary point k = (0, 1, 0.5) (one valley, shared by 2 bands, 0.01 eV higher). Here k is in the reciprocal axes of the conventional cell. Valleys with a barrier of under 15 meV between them count as one.", "The undoped values hang on the gap, and the coefficient above all on the assumption that electrons and holes have the same relaxation time. At 900 K they hold only for a perfect crystal, since a real one's defects can outnumber so few carriers. At 900 K the coefficient can be tens of μV/K off, since the sums count no state over 18 kT from the Fermi level. At 300 and 600 K the gap is too wide for the sums to give them."]}, "run_times": {"this_property": ["r²SCAN single point, 2 runs (8 atoms): 8 s (32 k-points) and 12 s (120 k-points) on 4 vCPUs (AMD EPYC).", "r²SCAN single point with band energies, 2 runs (8 atoms, 32 k-points): 11 s (bands at 18 k-points) and 16 s (bands at 45 k-points) on 4 vCPUs (AMD EPYC).", "r²SCAN+SOC single point with band energies, 3 runs (8 atoms, 32 k-points): from 16 s (bands at 27 k-points) to 42 s (bands at 128 k-points) on 16 vCPUs (AMD EPYC), summing to 96 s.", "BoltzTraP2, band interpolation and Boltzmann transport (8 atoms, 9 bands, 225 irreducible k-points): 3 s on 4 vCPUs (Intel Xeon).", "BoltzTraP2, band interpolation and search for valleys (8 atoms, 9 bands, 225 irreducible k-points): 2 s on 4 vCPUs (Intel Xeon).", "Together these used 29 vCPU-minutes."]}}